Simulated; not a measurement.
{"formula": "Mg7PdIn2", "space_group": "C2/c", "property": "electric field gradients and quadrupole couplings", "method": {"name": "r²SCAN", "program": "our DFT code", "known_error": "In our tests on 74 crystals, 83 quadrupole couplings of various elements lay typically 10% from the measured ones, and within 25% four times in five, though small ones can be far off."}, "notes": ["The gradients are for atoms at rest. Vzz is the tensor's principal value of largest size. A coupling is the size of eQVzz/h, for the isotope's tabulated quadrupole moment Q (Stone, IAEA, INDC(NDS)-0833, 2021). A site's number counts its element's sites in the structure's order.", "Spin–orbit coupling is left out, which can move the gradients at and beside In. In our tests it moved some heavy elements' by next to nothing, and Bi's in Bi₂Se₃ by over half.", "The gradient at Pd is what is left of large parts that cancel. In our repeats of gradients over 0.3 × 10²¹ V/m² that passed our other checks, our DFT code's and VASP's sizes differed by over a quarter at 3 of 36 sites of Pd and 12 of 55 of Pt."], "caution": "Some of these results are doubtful; see the notes after them.", "values": {"sites": {"Mg1": {"Vzz_1e21_V_per_m2": 0.99, "asymmetry": 0.6, "isotope": "25Mg", "quadrupole_coupling_size_MHz": 4.78, "highest_NQR_line_MHz": 1.35}, "Mg2": {"Vzz_1e21_V_per_m2": 1.09, "asymmetry": 0.88, "isotope": "25Mg", "quadrupole_coupling_size_MHz": 5.26, "highest_NQR_line_MHz": 1.42}, "Mg3": {"Vzz_1e21_V_per_m2": -1.61, "asymmetry": 0.12, "isotope": "25Mg", "quadrupole_coupling_size_MHz": 7.77, "highest_NQR_line_MHz": 2.32}, "Mg4": {"Vzz_1e21_V_per_m2": 1.33, "asymmetry": 0.86, "isotope": "25Mg", "quadrupole_coupling_size_MHz": 6.39, "highest_NQR_line_MHz": 1.73}, "Pd": {"Vzz_1e21_V_per_m2": 2.25, "asymmetry": 0.59, "isotope": "105Pd", "quadrupole_coupling_size_MHz": 35.9, "highest_NQR_line_MHz": 10.2}, "In": {"Vzz_1e21_V_per_m2": -8.76, "asymmetry": 0.77, "Vzz_axis": "at 13° to its shortest bond (to Mg)", "isotope": "115In", "quadrupole_coupling_size_MHz": 163, "highest_NQR_line_MHz": 25.9}}}, "structure": {"cell": {"a": 14.125, "b": 8.415, "c": 9.434, "beta": 129.41}, "sites": [["Mg", "4e", 0, 0.1678, 0.25], ["Mg", "8f", 0.1003, 0.3738, 0.1064], ["Mg", "8f", 0.1294, 0.243, 0.7901], ["Mg", "8f", 0.2191, 0.4041, 0.5308], ["Pd", "4e", 0, 0.5024, 0.25], ["In", "8f", 0.1363, 0.0285, 0.0801]], "relaxed_in": "r²SCAN", "starting_structure": "a calculated one from the Alexandria database"}, "ground_state": {"method": "r²SCAN", "program": "our DFT code", "energy_above_hull_meV_per_atom": 26, "magnetic_order": "none"}, "notes_on_the_results": {"notes": ["By Löwdin's projections, In's p orbital along the axis of Vzz holds 1.30 electrons, and the two across it 1.11 each on average. These counts move charge from anions to cations, so they compare only between sites with like neighbours, and to about 0.03 electron. In our tests an imbalance of under 0.2 electron followed the gradient poorly.", "At Mg1, Mg2, Mg3, Mg4 and Pd, a coarser mesh of k-points may change the gradient by up to a quarter, or by 0.04 × 10²¹ V/m² where it is small.", "Where the asymmetry is near 1, Vzz's sign and axis say little."]}, "run_times": {"this_property": ["Our DFT code, r²SCAN single point with electric field gradients, 2 runs (20 atoms): 12 s (6×6×6 k-mesh) and 47 s (448 k-points) on 16 vCPUs.", "Our DFT code, r²SCAN single point (20 atoms, 6×6×6 k-mesh): 39 s on 16 vCPUs (Intel Xeon).", "Together these used 26 vCPU-minutes."]}}